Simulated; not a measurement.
{"formula": "Cu2MgSiS4", "space_group": "Pmn2_1", "property": "each d shell's own U and V, and the gap and moments with them", "method": {"name": "linear response for U and V in r²SCAN, starting from the crystal as relaxed in r²SCAN", "program": "dft", "settings": {"element": "Cu"}, "run_in": "r²SCAN+U+V", "as_run": ["Linear response in the DFT code, in r²SCAN, gives this crystal no U. Cu has a full d shell, with every orbital at least 97% filled, and a full shell barely responds to a shift of its levels, so that a U from it would mean nothing."], "in_general": "U, the repulsion within a d shell, and V, that with the ligands' p shells, come from their occupations' response to shifted levels, self-consistently in r²SCAN, on the ground state's structure and magnetic order. A U belongs to its functional and orbitals, here the 2+ ions'. Gaps missed measured ones by 0.4 eV on average in chlorides, bromides and chalcogenides, and 1 in oxides. MnF₂'s is over 3 eV too narrow. The DFT code calculates the states, their responses and each U and V. Our own scripts take means, gaps and orbitals' shares from its outputs, and the middle of any V that it gives only as a range."}, "structure": {"cell": {"a": 7.543, "b": 6.406, "c": 6.17}, "sites": [["Cu", "4b", 0.2479, 0.1766, 0], ["Mg", "2a", 0, 0.3439, 0.4897], ["Si", "2a", 0, 0.678, 0.9919], ["S", "2a", 0, 0.3587, 0.889], ["S", "2a", 0, 0.6953, 0.3389], ["S", "4b", 0.2284, 0.8379, 0.8691]], "relaxed_in": "r²SCAN", "starting_structure": "a measured one from the Crystallography Open Database"}, "values": {"mean_U_by_linear_response_in_r²SCAN_in_eV": null, "mean_V_to_the_ligands_by_linear_response_in_r²SCAN_in_eV": null, "band_gap_by_r²SCAN+U+V_in_eV": null, "band_gap_by_r²SCAN+U_with_its_own_U_and_no_V_in_eV": null, "largest_moment_of_an_atom_by_r²SCAN+U+V_in_μB": null}, "notes_on_the_results": {"notes": ["Linear response in the DFT code, in r²SCAN, gives this crystal no U. Cu has a full d shell, with every orbital at least 97% filled, and a full shell barely responds to a shift of its levels, so that a U from it would mean nothing."]}, "run_times": {"this_calculation": ["r²SCAN+U+V ground state (16 atoms, 2×2×2 k-mesh): 6 s on 16 vCPUs (Intel Xeon)."]}}